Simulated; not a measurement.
{"formula": "Na5Zr2F13", "space_group": "C2/m", "property": "large polarons", "method": {"name": "r²SCAN, by Fröhlich's model and Feynman's solution of it, from the band masses, the Born charges and the vibrations at Γ", "program": "dft", "known_error": "In our tests on six simple semiconductors and halides, the electrons' coupling lay within 20% of the value that follows from measurements in five (listed by Devreese, arXiv:cond-mat/0004497) and was half of it in CuCl (whose measured phonon we took from memory), and holes, edges of d or f bands and compounds of Pb, Bi or Po weren't tested."}, "notes": ["Masses are in electron masses, at the polar phonons' energy from each band edge, and α is the Fröhlich coupling. The model leaves out short-range forces, which can trap a carrier whatever its α.", "Here k is in the reciprocal vectors of the cell that is given.", "The remaining notes are on the crystal's structure and ground state.", "The gap of a halide in r²SCAN is typically 25 to 35% too narrow, by our tests."], "caution": "Some of these results are doubtful; see the notes after them.", "structure": {"cell": {"a": 11.559, "b": 5.485, "c": 8.403, "beta": 97.22}, "sites": [["Na", "2a", 0, 0, 0], ["Na", "4i", 0.1642, 0, 0.4278], ["Na", "4i", 0.2778, 0, 0.8454], ["Zr", "4i", 0.4266, 0, 0.255], ["F", "2d", 0, 0.5, 0.5], ["F", "8j", 0.0623, 0.261, 0.249], ["F", "8j", 0.134, 0.2729, 0.9312], ["F", "8j", 0.1821, 0.2616, 0.6431]], "relaxed_in": "r²SCAN", "starting_structure": "a calculated one from the Materials Project"}, "values": {"electron_frohlich_coupling": null, "electron_polaron_binding_meV": null, "electron_polaron_mass_m_e": null, "hole_frohlich_coupling": null, "hole_polaron_binding_meV": null, "hole_polaron_mass_m_e": null, "mean_longitudinal_polar_phonon_meV": 47}, "ground_state": {"method": "r²SCAN", "program": "dft", "energy_above_hull_meV_per_atom": 0, "magnetic_order": "none"}, "notes_on_the_results": {"notes": ["ε∞ is 2.05 and ε₀ is 6.62, and 1/ε∞ − 1/ε₀, as a mean over directions, is 0.336. The longitudinal polar modes that screen most lie between 22 and 73 meV. One mean stands for them only roughly.", "Electrons, at Γ: the conductivity mass is 4.1, and α uses ⟨√m⟩² = 5.0. Summed over the polar modes, α is 13.27, and with a mean phonon of 47 meV the length √(ħ/2mω) is 4.0 Å. The polaron is bound by 1020 meV, and its mass is 3500. With the band's anisotropy, the coupling is taken to add to the polaron's mass as α = 15.28 would in a round band. By direction and band, the masses run from about 2.4 to 15 or more, so one mass stands for them only roughly. The polaron's binding and mass are unsure, since so strongly coupled a carrier may well trap itself and hop, which a large polaron's model doesn't describe. None of these numbers for the electrons counts as a value, since in r²SCAN another valley at the zone-boundary point k = (1, 0, 0), or a flat stretch of the band, lies within 0.05 eV of their edge, and the model leaves that out.", "Holes, at the zone-boundary point k = (1, 0, −0.5): the conductivity mass is 5.5, and α uses ⟨√m⟩² = 9.1, over 2 bands. Summed over the polar modes, α is 17.57, and with a mean phonon of 48 meV the length √(ħ/2mω) is 3.0 Å. The polaron is bound by 1710 meV, and its mass is 66000. With the band's anisotropy, the coupling is taken to add to the polaron's mass as α = 28.30 would in a round band. The bands' mixing, which is left out, would make the polaron heavier. By direction and band, the masses run from about 1.9 to 56 or more, so one mass stands for them only roughly. The polaron's binding and mass are unsure, since so strongly coupled a carrier may well trap itself and hop, which a large polaron's model doesn't describe. None of these numbers for the holes counts as a value, since in r²SCAN another valley at Γ, or a flat stretch of the band, lies within 0.05 eV of their edge, and the model leaves that out.", "The remaining notes are on the crystal's structure and ground state.", "Learned potentials relaxed some other structures of this formula and put them higher, and DFT didn't calculate them, so one may still be lower."]}, "run_times": {"this_property": ["r²SCAN DFPT Γ-point phonons, permittivity and Born charges with their ground state (20 atoms, 36 k-points, further k-points of its own for the field's response): 39 s on 16 vCPUs (Intel Xeon).", "r²SCAN single point with band energies, 2 runs (20 atoms, 36 k-points, bands at 105 k-points): 8 to 11 s each on 16 vCPUs (AMD EPYC).", "r²SCAN single point with band energies, 4 runs (20 atoms, 36 k-points, bands at 5 k-points): 12 to 15 s each on 4 vCPUs (Intel Xeon), summing to 53 s.", "Together these used 19 vCPU-minutes."]}}